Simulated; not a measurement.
{"formula": "Sr2Pd4AgSn3", "space_group": "P-4m2", "property": "plasma frequency and Fermi velocity", "method": {"name": "r²SCAN", "program": "The DFT code and BoltzTraP2 26.3.1", "known_error": "In our tests on 28 metals, its plasma frequencies missed the measured ones by 13% in the median and were mostly too high, most of all in the magnets Fe and FeSn, at 1.7 and 2.6 times the measured."}, "notes": ["BoltzTraP2 interpolated the bands from 594 irreducible k-points. The sums over the Fermi surface are at 300 K, without spin–orbit coupling. The plasma frequency is Drude's, unscreened. All electrons are taken to have one mean free path λ, which isn't calculated. Correlations that make electrons heavier are left out."], "values": {"plasma_frequency_eV": 4.76, "rms_fermi_velocity_1e5_m_per_s": 6.6, "resistivity_times_mean_free_path_1e-16_ohm_m2": 14.6, "lowest_plasma_frequency_eV": 3.63, "highest_plasma_frequency_eV": 5.24, "resistivity_times_mean_free_path_along_best_axis_1e-16_ohm_m2": 12.0, "resistivity_times_mean_free_path_along_worst_axis_1e-16_ohm_m2": 26.6}, "structure": {"cell": {"a": 4.588, "c": 10.86}, "sites": [["Sr", "2g", 0, 0.5, 0.2524], ["Pd", "1a", 0, 0, 0], ["Pd", "1b", 0.5, 0.5, 0], ["Pd", "2g", 0, 0.5, 0.6346], ["Ag", "1c", 0.5, 0.5, 0.5], ["Sn", "1d", 0, 0, 0.5], ["Sn", "2g", 0, 0.5, 0.8764]], "relaxed_in": "r²SCAN", "starting_structure": "a calculated one from the Alexandria database"}, "ground_state": {"method": "r²SCAN", "program": "dft", "energy_above_hull_meV_per_atom": 8, "magnetic_order": "none"}, "notes_on_the_results": {"notes": ["The plasma frequency is 5.24 eV in the ab plane and 3.63 along c, with a root mean square of 4.76. On their own k-mesh, these sums have 0.46 states per eV and atom at the Fermi level.", "The resistivity times λ is 12.0 × 10⁻¹⁶ Ω m² in the ab plane and 26.6 along c, with a harmonic mean of 14.6."]}, "run_times": {"this_property": ["r²SCAN single point with band energies (10 atoms, 196 k-points, bands at 40 k-points): 35 s on 4 vCPUs (AMD EPYC).", "r²SCAN single point with band energies, 6 runs (10 atoms, 196 k-points): from 16 s (bands at 105 k-points) to 39 s (bands at 320 k-points) on 16 vCPUs (AMD EPYC), summing to 3.3 min.", "BoltzTraP2, band interpolation and Boltzmann transport, 4 runs (10 atoms): from 8 s (7 bands, 40 irreducible k-points) to 11 s (8 bands, 228 irreducible k-points) on 4 vCPUs (AMD EPYC), summing to 37 s.", "Together these used 57 vCPU-minutes."]}}